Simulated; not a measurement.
{"formula": "LaBiF6", "space_group": "Amm2", "property": "relaxed structure and formation energy", "method": {"name": "r²SCAN", "program": "dft", "known_error": "On oxides and halides in our tests, it missed measured formation enthalpies by 0.07 eV per atom and volumes by 1% on average. Its competing phases and elements may have used one too. Put on one zero, their energies agreed within 0.13 meV per atom in nine of ten, but about one magnetic run in fifty ended in another state."}, "notes": ["The values with spin–orbit coupling rest on a further run, with no atom moved. All the others leave it out. In our tests on four compounds of Pb, formation energies lay 0.12 eV per atom below measured enthalpies on average without the coupling, and 0.03 below with it.", "The hull is built from a list of measured and predicted phases of these elements, in the same method. Most of those were relaxed by a learned potential and then loosely by DFT, which in a few left the potential's cell as it was.", "Without spin–orbit coupling, which lowers free atoms of Tl, Pb, Bi and Po, the cohesive energy is too high.", "A label such as F1 counts that element's sites, in the structure's order.", "The formation energy is relative to double hcp La, rhombohedral Bi and F₂ molecules.", "Our list of phases has no other structure of this formula, so none was compared.", "Without spin–orbit coupling, the gap in r²SCAN of a compound of Pb, Bi or Po can be far wider than the real one, as it is in PbTe and Bi₂Te₃.", "With spin–orbit coupling a gap in r²SCAN is usually too narrow, so it needn't be nearer the real one than the gap without."], "structure": {"cell": {"a": 7.31, "b": 3.891, "c": 7.818}, "sites": [["La", "2a", 0, 0, 0], ["Bi", "2b", 0.5, 0, 0.4684], ["F", "2a", 0, 0, 0.6919], ["F", "2b", 0.5, 0, 0.752], ["F", "4c", 0.1796, 0, 0.3885], ["F", "4c", 0.3282, 0, 0.0594]], "relaxed_in": "r²SCAN", "before_relaxation": {"source": "a calculated one, made by putting other elements into a structure from the Materials Project or the Crystallography Open Database and relaxing it with the learned potential PET-OMat", "space_group": "Amm2", "cell": {"a": 7.368, "b": 3.885, "c": 8.036}, "sites": [["La", "2a", 0, 0, 0], ["Bi", "2b", 0.5, 0, 0.4904], ["F", "2a", 0, 0, 0.6981], ["F", "2b", 0.5, 0, 0.7707], ["F", "4c", 0.1818, 0, 0.4019], ["F", "4c", 0.3252, 0, 0.0739]]}}, "values": {"formation_energy_eV_per_atom": -3.538, "energy_above_hull_meV_per_atom": 22, "cohesive_energy_eV_per_atom": 4.97, "band_gap_eV": 5.62, "gap_is_direct": false, "least_direct_gap_eV": 5.73, "density_g_per_cm3": 6.9, "volume_Å3_per_atom": 13.9, "magnetic_order": "none", "formation_energy_with_spin_orbit_eV_per_atom": -3.46, "band_gap_with_spin_orbit_eV": 4.63, "least_direct_gap_with_spin_orbit_eV": 4.66, "dimensions_of_bonding": 3, "is_polar": true, "nearest_neighbours_Å": {"Bi–F": 2.22, "La–F": 2.41}, "neighbours": {"La": "9 F at 2.41 to 2.50 Å [2 more F at 3.31 Å]", "Bi": "9 F (1 at 2.22, 6 at 2.42 and 2 at 2.58 Å)", "F1": "3 La (1 at 2.41 and 2 at 2.46 Å)", "F2": "3 Bi (1 at 2.22 and 2 at 2.58 Å)", "F3": "1 Bi at 2.42 Å and 2 La at 2.50 Å", "F4": "2 Bi at 2.42 Å and 1 La at 2.44 Å"}, "shortest_distances_of_other_pairs_Å": {"La–La": 3.89, "Bi–Bi": 3.89}, "lowest_mixture_of_other_formulas": [{"formula": "BiF3", "space_group": "Pnma", "share_of_atoms": 0.5, "formation_energy_eV_per_atom": -2.612, "structure_is_from": "the Materials Project"}, {"formula": "LaF3", "space_group": "P-3c1", "share_of_atoms": 0.5, "formation_energy_eV_per_atom": -4.508, "structure_is_from": "the Materials Project"}], "energy_above_that_mixture_meV_per_atom": 22}, "notes_on_the_results": {"notes": ["DFT reaches this structure both by itself and after a learned potential has taken the relaxation's first steps. No distortion of lower symmetry was looked for, except any that an order of spins or orbitals brings, so the crystal may be unstable against one.", "Through its 9 F, La shares faces with 2 La, edges with 4 Bi, and corners with 4 La. Through its 9 F, Bi shares faces with 2 Bi, edges with 4 La, and corners with 4 Bi.", "No moments survive from a start with parallel spins.", "The band gap is indirect, from a point near k = (0.5, 0.52, 0.02) to the zone-boundary point k = (0, 0, 1). The least direct gap lies at the zone-boundary point k = (0.5, 0, 1). Here k is in the reciprocal axes of the conventional cell."]}, "run_times": {"relaxation_and_ground_state": ["The learned potential PET-MAD, first guess at the structure, which DFT may not use (8 atoms): 13 s on 4 vCPUs (Intel Xeon).", "r²SCAN single point, 4 runs (8 atoms): from 6 s (75 k-points) to 15 s (108 k-points, spin-polarised) on 4 vCPUs (AMD EPYC), summing to 46 s.", "r²SCAN relaxation, 2 runs (8 atoms): 15 s (75 k-points, 6 steps) and 18 s (108 k-points, 7 steps) on 4 vCPUs (AMD EPYC).", "r²SCAN single point with band energies, 3 runs (8 atoms, 108 k-points): from 9 s (bands at 33 k-points) to 17 s (bands at 119 k-points) on 4 vCPUs (AMD EPYC), summing to 36 s.", "r²SCAN+SOC single point with band energies (8 atoms, 75 k-points, bands at 11 k-points): 17 s on 4 vCPUs (AMD EPYC).", "r²SCAN+SOC single point with band energies (8 atoms, 75 k-points, with a search for the band edges over many further k-points): 8 s on 16 vCPUs (AMD EPYC).", "Together these used 12 vCPU-minutes."]}}